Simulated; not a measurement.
{"formula": "C10H8N12O2Zn2", "space_group": "C2/c", "property": "Bader charges", "method": {"name": "r²SCAN+rVV10, with Bader's analysis of the density", "program": "our DFT code", "known_error": "In our tests on over 100 crystals, our DFT code's and VASP's mean charges of an element differed by 0.01 e in the median, and by about 0.3 e at most, in perchlorates, where our DFT code's match a calculation with all the electrons."}, "notes": ["Sites are numbered by element in the order of the structure's list, and are given only where an element's atoms differ by 0.05 e or more.", "A Bader charge is not an oxidation state: in a salt it's usually smaller, and in an alloy it also counts how the atoms share the space.", "Our own script averages the atoms' charges, and gives any maximum of the density on a bond between two like atoms of a non-metal or metalloid to those atoms.", "The remaining notes are on the crystal's structure and ground state.", "The gap in r²SCAN+rVV10 is typically 20 to 30% too narrow, by our tests."], "caution": "The crystal's structure or ground state is in some doubt; see the notes after the results.", "structure": {"cell": {"a": 11.778, "b": 12.369, "c": 10.364, "beta": 115.52}, "sites": [["Zn", "8f", 0.1615, 0.1234, 0.3794], ["C", "8f", 0.0352, 0.3639, 0.8243], ["C", "8f", 0.0378, 0.4414, 0.3246], ["C", "8f", 0.0719, 0.4604, 0.8982], ["C", "8f", 0.0836, 0.3383, 0.3944], ["C", "8f", 0.1555, 0.0334, 0.645], ["O", "8f", 0.1625, 0.3287, 0.5269], ["N", "8f", 0.0462, 0.2483, 0.3187], ["N", "8f", 0.1361, 0.0876, 0.986], ["N", "8f", 0.1402, 0.1378, 0.0956], ["N", "8f", 0.1446, 0.0206, 0.5117], ["N", "8f", 0.1515, 0.0646, 0.1984], ["N", "8f", 0.1736, 0.1281, 0.7144], ["H", "8f", 0.0618, 0.2882, 0.8828], ["H", "8f", 0.127, 0.4609, 0.0131], ["H", "8f", 0.1595, 0.1305, 0.8046], ["H", "8f", 0.1588, 0.1971, 0.6562]], "relaxed_in": "r²SCAN+rVV10", "starting_structure": "a measured one from the Crystallography Open Database"}, "values": {"mean_charges_e": {"Zn": 1.3, "C": 0.6, "O": -1.28, "N": -0.69, "H": 0.28}, "charges_of_unlike_sites_e": {"C1": -0.02, "C2": -0.02, "C3": -0.01, "C4": 1.39, "C5": 1.65, "N1": -0.88, "N2": -0.14, "N3": -0.09, "N4": -0.87, "N5": -0.85, "N6": -1.31, "H1": 0.08, "H2": 0.07, "H3": 0.49, "H4": 0.48}, "mean_basin_volumes_Å3": {"Zn": 11.0, "C": 8.6, "O": 15.0, "N": 13.5, "H": 4.8}}, "ground_state": {"method": "r²SCAN+rVV10", "program": "our DFT code", "energy_above_hull_meV_per_atom": 204, "magnetic_order": "none"}, "notes_on_the_results": {"notes": ["The remaining notes are on the crystal's structure and ground state.", "Its volume ends 5% smaller than in the measured structure from which it began."]}, "run_times": {"this_property": ["Our DFT code, r²SCAN+rVV10 single point with Bader charges (68 atoms, 64 k-points): 48 s on 16 vCPUs (AMD EPYC)."]}}